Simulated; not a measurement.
{"formula": "Ca3PtAl3Ge2", "space_group": "P-62m", "property": "electron–phonon coupling and superconductivity", "method": {"name": "Harmonic phonons and their coupling to the electrons by linear response in r²SCAN, without spin–orbit coupling, and then the isotropic Eliashberg equations, with an assumed μ* of 0.13, the conventional value (arXiv:cond-mat/9604124), which we take at the phonons' root mean square energy", "program": "dft", "known_error": "In our tests on 39 superconductors it gave 0.3 to 5.5 times the measured transition temperature, and typically 1.3 times, on 20 its λ was typically 1.5 times the value inferred from experiment, and a few metals that hardly superconduct, or don't, got transitions of up to 12 K."}, "notes": ["The mesh of phonons stands for a supercell 13 Å wide. The electrons' smearing of 0.4 eV, with which the phonons were calculated, can hide a weak charge-density wave. For the sums over the Fermi surface, the phonons and their coupling were interpolated onto a much denser mesh.", "Spin–orbit coupling is left out, which may matter with Pt.", "A transition temperature of zero means that none was found down to 0.1 K."], "caution": "Some of these results are doubtful; see the notes after them.", "values": {"electron_phonon_coupling_lambda": 0.28, "lambda_by_the_element_that_moves": {"Ca": 0.09, "Pt": 0.03, "Al": 0.1, "Ge": 0.06}, "three_lowest_branches_share_of_lambda_percent": 14, "most_strongly_coupled_share_of_the_zone_that_gives_half_of_lambda_percent": 39, "superconducting_temperature_K": 0.0, "superconducting_temperature_at_other_mu_star_K": {"0.10": 0, "0.16": 0}, "superconducting_temperature_anisotropic_K": 0.0, "sommerfeld_coefficient_with_phonon_enhancement_mJ_per_K2_per_mol_of_formula_units": 7.9, "states_of_both_spins_at_fermi_level_per_eV_per_atom": 0.29, "plasma_energy_eV": 3.3, "root_mean_square_fermi_speed_1e6_m_per_s": 0.54, "coupling_weighted_logarithmic_mean_phonon_energy_meV": 21, "coupling_weighted_root_mean_square_phonon_energy_meV": 24, "lambda_times_mean_square_phonon_energy_meV2": 170, "phonon_energy_below_which_half_of_lambda_lies_meV": 23, "highest_phonon_energy_meV": 42}, "structure": {"cell": {"a": 6.96, "c": 4.338}, "sites": [["Ca", "3f", 0.4254, 0, 0], ["Pt", "1a", 0, 0, 0], ["Al", "3g", 0.7699, 0, 0.5], ["Ge", "2d", "1/3", "2/3", 0.5]], "relaxed_in": "r²SCAN", "starting_structure": "a calculated one from the Open Quantum Materials Database"}, "ground_state": {"method": "r²SCAN", "program": "dft", "energy_above_hull_meV_per_atom": 6, "magnetic_order": "none"}, "notes_on_the_results": {"notes": ["The density of states is averaged over much less than 0.1 eV, and a mean over that range differs from it.", "With an eighth of the points on the mesh for the Fermi surface, λ comes out within 1%. The density of states on the mesh for the Fermi surface is 4% below the converged one, so λ is probably about as much too low. The figure that is given for the states at the Fermi level is the converged one, and not the mesh's. The phonons' own mesh wasn't refined. At q = (0, 0, 0.5) and q = (0.5, 0, 0.5) in the reciprocal axes of the cell that is given, where a distortion would double the primitive cell, the phonons are merely interpolated, so an instability there could be missed."]}, "run_times": {"this_property": ["r²SCAN single point, 2 runs (9 atoms): 11 s (96 k-points) and 30 s (588 k-points) on 4 vCPUs (Intel Xeon).", "r²SCAN relaxation (9 atoms, 243 k-points, 4 steps): 23 s on 4 vCPUs (Intel Xeon).", "r²SCAN DFPT electron–phonon coupling with its ground state, Boltzmann resistivity and Eliashberg equations (9 atoms, 324 k-points, 12-point q-mesh, 6,144-point fine k- and q-mesh): 7.7 min on 60 vCPUs (Intel Xeon).", "Together these used 7.8 vCPU-hours."]}}